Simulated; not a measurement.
{"material": "amorphous Si₃N₄", "defect": "interstitial Na", "method": "These results are calculated by density functional theory, in the hybrid HSE06 unless a key names another functional. The film is modelled by 6 periodic cells, with no surface, which were chosen from 32 for a low energy, a wide gap and few dangling bonds. First learned NEP potentials quenched them from the melt at about 20 K/ps and a chosen density, with springs against gas molecules, and the learned PET-MAD-S 1.6 annealed those. r²SCAN then aged each by keeping whichever of over 100 local disturbances lowered it, and r²SCAN+rVV10 relaxed it to zero stress. Plain r²SCAN then relaxed its atoms once more. Each site is a random hollow of a cell. The film only relaxes about the defect, and isn't melted or annealed with it, so an impurity that was there during growth may be bonded otherwise. The search can move the defect by a bond or more, and to another place at each charge. Our plane-wave PAW DFT code relaxed each charge at fixed volume and spin, first in r²SCAN (500 eV) from distorted starts and from the neighbouring charges' structures, and then in HSE06 (450 eV) from the best of those, at Γ. Spin–orbit coupling and zero-point motion are left out. Charged cells have Kumagai and Oba's correction, and vertical levels that of Gake et al., both in our own code, with the film's dielectric constants from perturbation theory in r²SCAN, at Γ in one to three of its cells.", "known_error": "In our tests, mostly on vacancies, H and main-group guests in oxides and nitrides, a site's thermodynamic level in HSE06 moved by 0.05 eV in VASP at the same structures (root mean square), by 0.2 in a cell four times as large, and by 0.2 with 60% more starts, which moved a mean of six sites by 0.1. Most hardly moved, and a few by 1 eV or more. Those starts moved HSE06's vertical levels by 0.4 eV, and formation energies in both HSE06 and r²SCAN by 0.2, apart from two sites in Si₃N₄. Where we compared them, HSE06's gaps of such cells lay from about 1.5 eV under measured ones (SiO₂ and AlN) to about 1 over (Nb₂O₅), so whether a level near an edge is in a real film's gap isn't settled.", "check_against_measurements": "We found no measured level of an identified defect in an amorphous nitride. In HSE06, eleven vertical levels in amorphous oxides were 0.9 eV from measured absorption, photoemission and detrapping energies (root mean square), which misses our bar of 0.6, though an absorption also has the attraction that these leave out. The error in a change was 1.2 eV, against 2.1 for predicting none. HSE06's thermodynamic levels in two silicate glasses failed against redox potentials in melts: under 80% of pairs were in order, and changes were worse than predicting none. A melt compensates each charge and these cells don't, and the errors follow the defect's charge, by about 1 eV for each unit.", "definitions": "A level is the Fermi level at which two relaxed charges are equal in energy, whatever barrier lies between them. A vertical level keeps the atoms of its first charge, and has no attraction between electron and hole. Each method's edges are its own highest filled and lowest empty levels of the same cell with nothing added. They can be tail states, and they and the film's own traps can lie on the miscoordinated atoms that a fast quench leaves. U is the level at which a charge gains an electron less that at which it loses one. It is given only at sites where every carrier is on or beside the defect, and the spin on the Na changes in both steps with no bond between anions made or broken, so its mean needn't be the difference of the mean levels. A carrier counts as spread if under about half of it lies in a sphere of 15 atoms' volume. So small a cell can't hold a shallow, hydrogen-like state. A state with no unpaired electron is spin-restricted. Each method has its own state of each charge, which is the lowest that it found, except that one with a spread carrier has to be 0.7 eV lower to count, and one with a carrier trapped elsewhere 0.5 eV. Charges that weren't tried can be lower, as the film itself can trap further carriers. A bond is any contact within 0.45 Å of the covalent radii's sum that no third atom bridges at over 80°. Formation energies have the Fermi level at the method's own valence edge, and exchange atoms with bcc Na. They leave out what the glass itself gained, where undoing the defect shows a gain. If the Na held all the change, its formal valence would be the charge. An atom's spin or share is that in its Voronoi cell.", "charges_tried": ["+1", "0"], "site": "6 of 6", "place_angstrom": [10.48, 5.09, 8.55], "the_host_cells_atoms_by_number_of_bonds_in_r2scan": {"N": {"2": 1, "3": 60, "4": 3}, "Si": {"4": 46, "5": 2}}, "structure_before_relaxing_made_from_the_r2scan_host": {"lattice_angstrom": [[10.866, -0.088, 0.295], [-0.088, 10.494, 0.04], [0.295, 0.04, 10.724]], "positions_angstrom": {"N1": [0.56, 8.47, 8.02], "N2": [6.77, 1.31, 4.65], "N3": [5.46, 4.02, 6.15], "N4": [11.08, 0.32, 6.67], "N5": [6.6, 5.44, 7.87], "N6": [0.58, 2.93, 6.94], "N7": [1.44, 10.17, 0.39], "N8": [7.88, 6.0, 10.3], "N9": [8.5, 2.17, 2.71], "N10": [9.16, 0.1, 4.57], "N11": [7.4, 5.54, 5.11], "N12": [8.8, 4.0, 6.97], "N13": [10.14, 1.67, 0.5], "N14": [2.56, 9.46, 6.2], "N15": [0.53, 8.18, 5.36], "N16": [10.78, 8.97, 2.85], "N17": [2.85, 3.93, 5.92], "N18": [7.27, 5.29, 2.46], "N19": [3.77, 9.6, 8.88], "N20": [6.74, 8.08, 8.52], "N21": [9.9, 2.83, 4.82], "N22": [2.49, 5.02, 10.79], "N23": [3.82, 8.86, 0.98], "N24": [2.73, 0.16, 2.77], "N25": [8.17, 10.1, 2.03], "N26": [4.64, 6.51, 2.17], "N27": [5.17, 9.72, 3.69], "N28": [9.37, 2.07, 8.68], "N29": [5.74, 4.02, 1.01], "N30": [5.74, 1.39, 2.04], "N31": [5.2, 10.49, 7.02], "N32": [3.22, 2.82, 1.86], "N33": [2.08, 2.42, 10.16], "N34": [2.97, 1.57, 7.5], "N35": [4.16, 4.04, 8.75], "N36": [0.48, 3.46, 2.01], "N37": [10.99, 0.88, 2.86], "N38": [0.36, 0.39, 8.91], "N39": [8.87, 3.8, 0.54], "N40": [10.94, 6.4, 10.22], "N41": [3.0, 8.14, 3.52], "N42": [2.31, 6.0, 8.01], "N43": [2.71, 6.46, 5.18], "N44": [4.73, 4.79, 3.91], "N45": [5.19, 7.09, 4.96], "N46": [8.89, 6.88, 6.83], "N47": [2.33, 7.55, 10.11], "N48": [9.02, 7.32, 1.6], "N49": [9.65, 6.61, 4.09], "N50": [7.03, 9.1, 5.88], "N51": [7.68, 1.71, 10.8], "N52": [6.64, 2.66, 8.36], "N53": [9.05, 9.47, 7.54], "N54": [0.88, 6.53, 1.98], "N55": [0.31, 5.39, 5.89], "N56": [9.08, 8.6, 9.98], "N57": [6.46, 8.27, 0.68], "N58": [6.57, 10.36, 9.38], "N59": [4.82, 1.87, 10.21], "N60": [4.96, 6.52, 9.99], "N61": [7.26, 7.85, 3.43], "N62": [4.25, 1.96, 4.33], "N63": [1.7, 2.18, 4.42], "N64": [8.2, 1.24, 6.52], "Si65": [0.89, 9.34, 6.56], "Si66": [2.95, 9.13, 10.43], "Si67": [10.32, 6.74, 5.67], "Si68": [1.88, 3.47, 0.88], "Si69": [6.73, 0.32, 6.06], "Si70": [2.07, 5.41, 6.33], "Si71": [3.76, 9.37, 2.68], "Si72": [5.75, 5.49, 5.22], "Si73": [10.85, 1.45, 8.01], "Si74": [4.27, 3.53, 5.05], "Si75": [6.41, 1.53, 9.67], "Si76": [9.79, 2.87, 1.7], "Si77": [5.62, 3.99, 7.84], "Si78": [1.17, 6.35, 0.41], "Si79": [3.48, 2.45, 9.13], "Si80": [1.11, 10.22, 2.11], "Si81": [9.62, 10.22, 3.07], "Si82": [3.46, 5.54, 9.41], "Si83": [9.39, 6.96, 10.65], "Si84": [1.24, 7.14, 8.8], "Si85": [5.44, 9.52, 8.44], "Si86": [6.53, 6.42, 9.26], "Si87": [8.01, 6.3, 3.68], "Si88": [8.48, 1.75, 4.43], "Si89": [5.54, 5.07, 2.37], "Si90": [2.92, 1.78, 3.28], "Si91": [7.44, 4.7, 0.83], "Si92": [7.69, 8.43, 1.91], "Si93": [6.12, 8.46, 4.52], "Si94": [4.84, 7.47, 0.77], "Si95": [11.19, 2.34, 3.77], "Si96": [7.95, 5.44, 6.74], "Si97": [9.18, 2.37, 10.31], "Si98": [10.43, 7.3, 2.68], "Si99": [4.79, 2.54, 1.08], "Si100": [10.35, 3.78, 6.24], "Si101": [3.87, 6.66, 3.83], "Si102": [8.17, 2.56, 7.61], "Si103": [7.41, 8.99, 9.97], "Si104": [7.93, 8.29, 7.11], "Si105": [7.45, 1.14, 1.7], "Si106": [10.16, 9.35, 8.9], "Si107": [2.25, 8.09, 5.03], "Si108": [3.48, 10.44, 7.3], "Si109": [5.49, 0.96, 3.66], "Si110": [2.04, 2.47, 6.17], "Si111": [0.99, 1.05, 10.33], "Si112": [9.46, 0.06, 6.2], "Na113": [10.48, 5.09, 8.55]}}, "gap_in_hse06_ev": 3.91, "gap_in_r2scan_ev": 3.02, "levels": [{"charges": "+1/0", "above_valence_edge_in_hse06_ev": 2.74, "below_conduction_edge_in_hse06_ev": 1.17, "above_valence_edge_in_r2scan_ev": 2.02, "notes_on_hse06": ["Here a carrier lies mainly on the film's atoms beyond the defect's first neighbours at charge 0, in a trap that the film has anyway or that the defect made."]}], "states_in_hse06": [{"charge": "+1", "unpaired_electrons": 0, "lowest_of_the_charges_tried_at_fermi_levels": "below 2.74 eV", "formation_energy_in_r2scan_ev": -2.51, "correction_included_in_hse06_ev": 0.35, "bonds_of_the_added_Na": "N at 2.35, N at 2.50, N at 2.71, N at 2.75, Si at 3.01 Å", "unpaired_electrons_tried_in_either_method": [0], "starts": {"HSE06": 1, "r²SCAN": 7}, "largest_force_ev_per_angstrom": 0.033, "relaxed_positions_of_atoms_that_moved_over_0.15_angstrom": {"Na113": [11.22, 4.24, 9.32]}}, {"charge": "0", "unpaired_electrons": 1, "carriers": "some trapped elsewhere in the film", "lowest_of_the_charges_tried_at_fermi_levels": "above 2.74 eV", "formation_energy_in_r2scan_ev": -0.49, "bonds_of_the_added_Na": "N at 2.34, N at 2.51, N at 2.75, N at 2.80, Si at 3.04 Å", "atoms_with_most_spin": [{"atom": "Si85", "spin": 0.57, "from_the_added_atom_angstrom": 7.1, "bonds": "N at 1.75, N at 1.78, N at 1.80 Å"}, {"atom": "N20", "spin": 0.13, "from_the_added_atom_angstrom": 5.5, "bonds": "Si at 1.72, Si at 1.73, Si at 1.74 Å"}, {"atom": "N19", "spin": 0.11, "from_the_added_atom_angstrom": 6.0, "bonds": "Si at 1.76, Si at 1.78, Si at 1.78 Å"}], "other_minima": [{"uncorrected_energy_over_this_in_hse06_ev": 0.33, "unpaired_electrons": 1}], "unpaired_electrons_tried_in_either_method": [1], "starts": {"HSE06": 2, "r²SCAN": 14}, "largest_force_ev_per_angstrom": 0.01, "relaxed_positions_of_atoms_that_moved_over_0.15_angstrom": {"N19": [3.59, 9.85, 8.92], "N20": [7.05, 7.88, 8.59], "N31": [5.11, 10.61, 7.01], "N58": [6.48, 10.26, 9.3], "Si85": [5.24, 9.45, 8.37], "Na113": [11.16, 4.26, 9.31]}}]}